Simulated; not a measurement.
{"title": "A matched pair for the selective deposition of HfO₂: Hf(NMe₂)₄, with pyridine as the inhibitor, on TiN(100) and on HfO₂", "precursor": "Hf(NMe₂)₄ [tetrakis(dimethylamido)hafnium]", "inhibitor": "pyridine", "co-reactant": "H₂O [water]", "series": ["Selective deposition: Hf(NMe₂)₄ [tetrakis(dimethylamido)hafnium], after pyridine, on two surfaces. The first is each member in turn, and the second is amorphous HfO₂ with 6.7 OH per nm²", "Selective deposition: Hf(NMe₂)₄ [tetrakis(dimethylamido)hafnium], after each inhibitor, on two surfaces. The first is bare TiN(100), and the second is amorphous HfO₂ with 6.7 OH per nm²"], "method": "Plane-wave PAW DFT, on periodic slabs. Learned potentials quenched any glass and proposed the poses and paths, and r²SCAN+rVV10 refined the lowest, so it gives the structures, bond lengths and charges. The other functionals' energies are single points on those structures, with hybrids only where the slab has a gap. A lower pose or path may exist, and only a few sorts of first reaction were searched. On a layer those were up to three sorts at what is left of the surface, and one attack on the inhibitor.", "known_errors": "Such calculations failed our test of whether they predict a measured selectivity. A kinetic rule, which we fixed beforehand, turned their energies into a call of growth on one surface, on the other, or with no selectivity. It was right for 22 of 50 published cases (44%), where always saying “no selectivity” is right for 25. Of the 25 selective cases it got 6 and had 3 backwards, and it called 9 of the other 25 selective. Where all the functionals agreed it was right for 19 of 38. On 24 further cases it got 11, as does that same guess. This tests the slabs, the energies and that rule together, and says nothing of any one energy's accuracy. The simpler comparisons of rates that are given here weren't tested themselves, and neither they nor the methods' agreement should be read as a forecast of whether or where a film grows. Each surface is one small, ideal patch, which is taken to stay as it is. A rate is that of the most reactive site that was found, however scarce, so a face with few such sites can seem as reactive as one with many. Steps, grain boundaries, dirt, later reactions, the precursor's decomposition in the gas and the growth of nuclei are left out, so a ratio of first steps' rates isn't a film's selectivity. This method's transition states missed our check against measurements: r²SCAN+rVV10 put 18 of 19, mostly of small molecules on silicon and metals, lower against the gas than experiments do, and was off by 0.38 eV on average (76% of their mean size, or 3.7 decades in a rate at 250 °C), and rev-vdW-DF2 by 0.30 eV (59%). A second check judged r²SCAN+rVV10's mean errors by pass marks that we fixed beforehand. Its measurements are mostly of small molecules, and its desorptions mostly of weakly bound ones, near 200 K. The 55 free-energy barriers to desorption from metals were 22% off, mostly too high, which passes, but is no better than guessing one value for all (rev-vdW-DF2 was 30% off, mostly too low, and misses). Without Au and Ag r²SCAN+rVV10's error is 32%, which would miss. The 31 on bare oxides and graphite were 18% off, which passes (rev-vdW-DF2 was 29% off, and misses). The 20 prefactors of desorption were 1.5 decades off, mostly too high, which only just passes, but is no better than guessing one value for all. The 16 free-energy barriers to a first reaction on metals were 26% off, mostly too low, which misses (rev-vdW-DF2 was 26% off, mostly too low, and misses). The 14 free-energy barriers to a layer's decomposition on metals were 51% off, mostly too high, which misses, and is no better than guessing one value for all (rev-vdW-DF2 was 50% off, and misses). The worst was four times too high, in a perfect layer that left its fragments no free site, and 3 more layers gave no value. The 10 chances that a precursor reacts at a collision were 4.2 decades off, too high in 8, which misses, and is no better than guessing one value for all (rev-vdW-DF2 was 4.0 decades off, too high in 8, and misses). About half of those references are our estimates from the dose that saturates a face, whereas the calculation is for its best site. The 12 chances that H₂ or CH₄ reacts at a collision with a metal were 1.6 decades off, too high in 12, which passes (rev-vdW-DF2 was 1.0 decades off, too high in 10, and passes). The 43 full layers' densities were 27% off, which misses. On metals the outcome was right for 42 of 43 molecules that react on heating, and 18 of 27 that leave whole, which misses. Another 5 of its slowest cases hadn't ended. No rate was checked for a precursor of Mo, Ru or Hf, on a native oxide, or for any precursor on a layer. ", "definitions": "Energies are electronic ones, in eV, with no zero-point term. A binding energy, a top and a reaction energy count from the surface and the molecule apart, and are negative where they lie lower. A reaction's top is its highest saddle, or what stands in for one, and its products may lie higher still. Its barrier is that top above the whole molecule's bound state, as it's given. No barrier was searched between that state and the gas or a path's start, so the desorption barrier is taken as the binding's size. A reaction's values are those of the site where its path was followed, and its product may lie lower at another. A table of the fastest reaction's rates takes each method's own fastest at each temperature. But on a layer each reaction's way in from the gas was followed too, and gives the top where it's the harder step. A layer's loss counts from the intact layer, with any co-reactant apart. It's that of one of the better-held molecules, so a weaker one may go sooner, and the last ones later. A method that has no value for it is given r²SCAN+rVV10's in the fates. Those and the uptakes are a freshly dosed layer's, before any co-reactant. A star marks what is bound to the surface, and ·H a molecule or ligand that has taken up a hydrogen.", "rates": {"about": "Rates are by transition-state theory, from each named method's energies on r²SCAN+rVV10's structures, with a value for each temperature. The spread is the range of the methods' logarithms. rev-vdW-DF2 and optB88-vdW are close kin, so their agreement shows little. Gases are ideal, with their translation, rigid rotation, symmetry number and spin. Calculated vibrations are r²SCAN+rVV10's harmonic ones, of the whole molecule and of the surface's light atoms that it engages. A small imaginary one counts as real, and any under 50 cm⁻¹ is raised to that. Estimated vibrations come from a rule of ours, which turns a gas's rigid motions into soft vibrations and is fitted to calculated ones, so their prefactors are only typical ones. On 919 calculated states, most of them outside that fit, it misses the free energy's thermal part by 12% on average (about 13-fold in a rate at 280 °C), and by far more with bulky ligands, so it's shifted to match a like calculated state where there is one. For a bulky precursor that is bonded or reacting on an insulator's layer, that shift instead comes from fits of ours to how tightly its structure is held, made on about 4,000 calculated states. With each face left out in turn, they miss those states' thermal part by 5% on average (about threefold in a rate at 250 °C). They're less sure in the most crowded states, and at a top that is no saddle. On a conductor's layer the same fits are used, and are less sure, since they were made on insulators. They're corrected there by half of their mean miss on the clean face, for that precursor or else for others. Every site is taken to cover 0.2 nm², to match the calculated one, to ignore its neighbours and to trap each molecule that strikes it while it's empty. Desorption follows from that by detailed balance. “At once” marks a constant over kT/h, about 10¹³ s⁻¹, where this theory fails and no spread is given. A reaction's rate is how fast an unreacted site is converted for good, if that were its only reaction. A product can fall back until its by-product leaves, or until a further step uses it up, which is assumed to take a second. Only the time that a site spends unreacted is counted, so a rate can exceed that step's. A layer's group that leaves as a molecule counts as lost only once it's in the gas. An H atom that splits off an arriving molecule on a metal is assumed not to return. The rate includes the wait for a molecule, so it can't exceed the collisions, and methods that all reach that limit may still differ on the barrier. Tunnelling, other conformers and a weakly bound molecule's free gliding are left out, so the spread isn't the whole error. These are single steps on an ideal face, and not rates of growth.", "celsius": [150, 250, 350], "pressures_Pa": {"precursor": 10, "inhibitor": 100, "co-reactant": 100}}, "surfaces": {"TiN(100)": {"is": "bare TiN(100)", "work_function_eV": {"r²SCAN+rVV10": 2.79}}, "HfO₂": {"is": "amorphous HfO₂ with 6.7 OH per nm²", "note": "This is one patch of 1.2 nm² of one glass, whose sites differ from each other and from other patches'.", "slab's_band_edges_from_the_vacuum_eV": {"r²SCAN+rVV10": {"highest_filled": -5.69, "lowest_empty": -1.4}, "HSE06-D3(BJ)": {"highest_filled": -6.39, "lowest_empty": -1.07}}}}, "precursor_on_the_clean_surfaces": {"TiN(100)": {"cell": "1.16 nm², 104 atoms before the gas, 3×3 k-points and 510 eV", "whole_molecule": {"held_by": "1 bond between its Hf and the face's N and 3 bonds between its N and the face's Ti", "shortest_distances_Å": {"its Hf to the face's N": 2.29, "its N to the face's Ti": 2.28}, "its_most_stretched_bond": "Hf–N, by 8%", "bader_charge_of_the_bound_molecule_e": -0.21, "binding_energy_eV": {"r²SCAN+rVV10": -3.03, "rev-vdW-DF2": -2.52, "optB88-vdW": -2.81, "spread": "0.51 eV (17%)"}, "vibrations": "calculated", "desorption": {"log10_rate_constant_per_second": {"r²SCAN+rVV10": [-11.3, -4.6, -0.1], "rev-vdW-DF2": [-5.1, 0.4, 4.1], "optB88-vdW": [-8.6, -2.5, 1.7], "spread": [6.2, 5.0, 4.2]}}}, "fastest_reaction_by_r²SCAN+rVV10_at_250_C": {"equation": "Hf(NMe₂)₄ → C₈H₂₃HfN₄* + H*, by C–H scission, on the face's metal atoms", "doubts": ["Some of these results are doubtful; see the notes after them."], "sort": "scission of one of its C–H bonds on the face's metal atoms", "lengths_at_its_top_Å": {"C–H, parting": 1.55}, "bader_charge_of_the_gas's_atoms_at_its_end_e": -1.19, "reaction_energy_eV": {"r²SCAN+rVV10": -2.97, "rev-vdW-DF2": -2.24, "optB88-vdW": -2.57, "spread": "0.73 eV (25%)"}, "vibrations": "calculated", "notes_on_the_results": {"doubts": ["By r²SCAN+rVV10 at 250 °C its H could return within a second, so its rate holds only if that H is carried off.", "On its path the molecule comes near its periodic image, so the values include that contact."]}}, "other_reactions": [{"equation": "Hf(NMe₂)₄ → Hf(NMe₂)₃* + NMe₂*", "doubts": ["Some of these results are doubtful; see the notes after them."], "r²SCAN+rVV10": {"reaction_energy_eV": -2.35}, "notes_on_the_results": {"doubts": ["At 250 °C its product mostly falls back.", "On its path the molecule comes near its periodic image, so the values include that contact."]}}, {"equation": "Hf(NMe₂)₄ → C₈H₂₃HfN₄* + H*, by C–H scission, with the H going to the face's N", "doubts": ["Some of these results are doubtful; see the notes after them."], "r²SCAN+rVV10": {"reaction_energy_eV": -1.96}, "notes_on_the_results": {"doubts": ["At 250 °C its product mostly falls back.", "On its path the molecule comes near its periodic image, so the values include that contact."]}}]}, "HfO₂": {"cell": "1.19 nm², 105 atoms before the gas, 1×1 k-points and 540 eV", "doubts": ["Some of these results are doubtful; see the notes after them."], "whole_molecule": {"held_by": "1 bond between its Hf and the face's O, 1 bond between its N and the face's Hf and 1 hydrogen bond between its N and the face's H", "shortest_distances_Å": {"its Hf to the face's O": 2.13, "its N to the face's Hf": 2.33, "its N to the face's H": 1.88}, "its_most_stretched_bond": "Hf–N, by 11%", "bader_charge_of_the_bound_molecule_e": 0.07, "binding_energy_eV": {"r²SCAN+rVV10": -2.19, "rev-vdW-DF2": -1.83, "optB88-vdW": -2.14, "HSE06-D3(BJ)": -2.18, "ωB97M-V": -2.24, "spread": "0.41 eV (19%)"}, "vibrations": "calculated", "desorption": {"log10_rate_constant_per_second": {"r²SCAN+rVV10": [-2.5, 2.2, 5.5], "rev-vdW-DF2": [1.7, 5.7, 8.3], "optB88-vdW": [-1.9, 2.7, 5.9], "HSE06-D3(BJ)": [-2.4, 2.3, 5.5], "ωB97M-V": [-3.2, 1.7, 5.0], "spread": [4.9, 4.0, 3.3]}}}, "fastest_reaction_by_r²SCAN+rVV10_at_250_C": {"equation": "O–H* + Hf(NMe₂)₄ → O–Hf(NMe₂)₃* + HNMe₂", "doubts": ["Some of these results are doubtful; see the notes after them."], "sort": "exchange of its NMe₂ with the face's O–H", "lengths_at_its_top_Å": {"O–H, parting": 1.1, "H–N, forming": 1.5, "Hf–O, forming": 2.56}, "desorption_barrier_of_the_by_product_eV": {"r²SCAN+rVV10": 1.08, "rev-vdW-DF2": 0.94, "optB88-vdW": 1.08, "HSE06-D3(BJ)": 0.92, "ωB97M-V": 1.17, "spread": "0.25 eV (23%)"}, "vibrations": "calculated and estimated", "notes_on_the_results": {"doubts": ["Another proposed path, which might be lower, came to nothing in DFT."]}}, "other_reactions": [{"equation": "Hf(NMe₂)₄ → HfC₈H₂₄N₄(H)*, with what it took from the face in brackets", "no_result": "DFT followed it, but its top, its product or its rate was unsound, so its values are left out. As calculated it wasn't clearly faster than those that are given, though it might be."}, {"equation": "Hf(NMe₂)₄ → Hf(NMe₂)₃* + NMe₂*", "no_result": "DFT followed it, but its top, its product or its rate was unsound, so its values are left out. As calculated it wasn't clearly faster than those that are given, though it might be."}], "notes_on_the_results": {"doubts": ["The face has rearranged under the bound molecule, in that 1 of its Hf–O bonds parted. The binding includes that, and no barrier to it was searched for."]}}}, "inhibitor_on_the_clean_surfaces": {"TiN(100)": {"cell": "1.16 nm², 104 atoms before the gas, 3×3 k-points and 510 eV", "whole_molecule": {"held_by": "1 bond between its N and the face's Ti and 1 bond between its C and the face's Ti", "shortest_distances_Å": {"its N to the face's Ti": 2.06, "its C to the face's Ti": 2.26}, "its_most_stretched_bond": "C–C, by 6%", "bader_charge_of_the_bound_molecule_e": -1.06, "binding_energy_eV": {"r²SCAN+rVV10": -1.34, "rev-vdW-DF2": -0.94, "optB88-vdW": -1.07, "spread": "0.40 eV (30%)"}, "vibrations": "calculated", "desorption": {"log10_prefactor_per_second_at_250_C": 18.2, "log10_rate_constant_per_second": {"r²SCAN+rVV10": [2.6, 5.6, 7.6], "rev-vdW-DF2": [7.4, 9.5, 10.9], "optB88-vdW": [5.8, 8.2, 9.8], "spread": [4.8, 3.9, 3.3]}}}, "fastest_reaction_by_r²SCAN+rVV10_at_250_C": {"equation": "pyridine → C₅H₄N* + H*, by C–H scission, on the face's metal atoms", "doubts": ["Some of these results are doubtful; see the notes after them."], "sort": "scission of one of its C–H bonds on the face's metal atoms", "lengths_at_its_top_Å": {"C–H, parting": 1.75}, "bader_charge_of_the_gas's_atoms_at_its_end_e": -1.12, "reaction_energy_eV": {"r²SCAN+rVV10": -0.69, "rev-vdW-DF2": -0.35, "optB88-vdW": -0.56, "spread": "0.34 eV (49%)"}, "vibrations": "calculated", "log10_prefactor_per_second_at_250_C": 14.2, "notes_on_the_results": {"doubts": ["By r²SCAN+rVV10 at 250 °C its H could return within a second, so its rate holds only if that H is carried off."]}}, "other_reactions": [{"equation": "pyridine → C₅H₄N* + H*, by C–H scission, with the H going to the face's N", "r²SCAN+rVV10": {"reaction_energy_eV": -0.17}, "notes_on_the_results": {"doubts": ["At 250 °C its product mostly falls back."]}}]}, "HfO₂": {"cell": "1.19 nm², 105 atoms before the gas, 1×1 k-points and 540 eV", "whole_molecule": {"held_by": "1 bond between its N and the face's Hf", "shortest_distances_Å": {"its N to the face's Hf": 2.52}, "bader_charge_of_the_bound_molecule_e": 0.04, "binding_energy_eV": {"r²SCAN+rVV10": -1.37, "rev-vdW-DF2": -1.19, "optB88-vdW": -1.4, "HSE06-D3(BJ)": -1.48, "ωB97M-V": -1.47, "spread": "0.29 eV (21%)"}, "vibrations": "calculated", "desorption": {"log10_prefactor_per_second_at_250_C": 17.0, "log10_rate_constant_per_second": {"r²SCAN+rVV10": [2.2, 5.1, 7.0], "rev-vdW-DF2": [4.3, 6.8, 8.4], "optB88-vdW": [1.8, 4.7, 6.7], "HSE06-D3(BJ)": [0.9, 4.0, 6.1], "ωB97M-V": [1.0, 4.1, 6.2], "spread": [3.4, 2.8, 2.3]}}}, "reactions": "None was found, of the sorts that are searched."}}, "inhibitor_layers": {"TiN(100)": {"form": "a layer of C₅H₄N from pyridine, held by C–Ti and N–Ti bonds (pyridine → C₅H₄N* + ½ H₂)", "doubts": ["Some of these results are doubtful; see the notes after them."], "molecules_in_the_cell": 8, "molecules_per_nm2": 4.5, "height_Å": 5.4, "bonds_to_the_face": {"C–Ti": {"for_each_molecule": 1.0, "mean_Å": 2.22}, "N–Ti": {"for_each_molecule": 1.0, "mean_Å": 2.19}}, "share_of_the_face_hidden_from_above": 0.89, "widest_opening_from_above_Å": 1.6, "widest_opening_with_one_missing_Å": 2.1, "energy_of_adding_the_first_eV": {"r²SCAN+rVV10": -0.8, "rev-vdW-DF2": -0.61, "optB88-vdW": -0.74, "spread": "0.19 eV (24%)"}, "loss_by_H₂O": {"equation": "C₅H₄N* + H₂O → pyridine + OH*", "reaction_energy_with_the_by_product_in_the_gas_eV": {"r²SCAN+rVV10": -0.54, "rev-vdW-DF2": -0.56, "optB88-vdW": -0.46, "spread": "0.10 eV (19%)"}, "vibrations": "calculated", "log10_rate_per_molecule_per_second": {"r²SCAN+rVV10": [4.1, 5.7, 5.7], "rev-vdW-DF2": [5.7, 5.7, 5.7], "optB88-vdW": [4.1, 5.7, 5.7], "spread": [1.6, 0.0, 0.0]}}, "notes_on_the_results": {"doubts": ["The program warned of the cell with 1 molecule (density in vacuum).", "The program warned of the cell with 2 molecules (density in vacuum).", "The program warned of the cell with 3 molecules (density in vacuum).", "The program warned of the cell with 4 molecules (density in vacuum).", "The program warned of the cell with 5 molecules (density in vacuum).", "The program warned of the cell with 6 molecules (density in vacuum).", "The program warned of the cell with 7 molecules (density in vacuum).", "The program warned of the cell with 8 molecules (density in vacuum).", "The program warned of the cell with 9 molecules (density in vacuum).", "The program warned of the layer with a hole (density in vacuum)."]}}, "HfO₂": {"form": "a layer of whole pyridine molecules (pyridine → pyridine*)", "doubts": ["Some of these results are doubtful; see the notes after them."], "molecules_in_the_cell": 2, "molecules_per_nm2": 1.7, "height_Å": 3.2, "bonds_to_the_face": {"N–Hf": {"for_each_molecule": 1.0, "mean_Å": 2.47}}, "share_of_the_face_hidden_from_above": 0.38, "widest_opening_from_above_Å": 7.4, "widest_opening_with_one_missing_Å": 9.1, "face's_protons_left_in_the_cell": {"O–H": 8}, "energy_of_adding_the_first_eV": {"r²SCAN+rVV10": -1.37, "rev-vdW-DF2": -1.19, "optB88-vdW": -1.4, "HSE06-D3(BJ)": -1.48, "ωB97M-V": -1.47, "spread": "0.29 eV (21%)"}, "notes_on_the_results": {"doubts": ["By r²SCAN+rVV10 this form wouldn't be taken up in 100 s at 100 Pa and then stay for a second, between 100 and 300 °C, so the layer may not form.", "The layer that we call full hides 38% of the face, not counting the face's own groups, and has an opening 7.4 Å wide. One more molecule can be added, and only our criterion on its energy stops the layer there."]}}}, "precursor_on_a_full_layer": {"TiN(100)": {"cell": "1.78 nm², with 240 atoms in the slab and its layer, 2×2 k-points and a cutoff of 510 eV", "not_searched": ["The clean face's reaction Hf(NMe₂)₄ → C₈H₂₃HfN₄* + H*, by C–H scission, with the H going to the face's N wasn't searched here.", "The clean face's reaction Hf(NMe₂)₄ → Hf(NMe₂)₃* + NMe₂* wasn't searched here.", "The products of scission of one of its C–H bonds on the face's metal atoms didn't keep their bonds as DFT relaxed them."], "whole_molecule": {"held_by": "no bond or hydrogen bond, going by distances", "shortest_distances_Å": {"its N to an inhibitor's H": 2.37}, "height_of_its_Hf_above_the_undisturbed_layer's_highest_heavy_atom_Å": 3.7, "bader_charge_of_the_bound_molecule_e": 0.01, "binding_energy_eV": {"r²SCAN+rVV10": -0.68, "rev-vdW-DF2": -0.57, "optB88-vdW": -0.86, "spread": "0.29 eV (43%)"}, "vibrations": "estimated", "desorption": {"log10_rate_constant_per_second": {"r²SCAN+rVV10": [12.3, "at once", "at once"], "rev-vdW-DF2": ["at once", "at once", "at once"], "optB88-vdW": [10.2, 11.9, 13.1]}}}}, "HfO₂": "It wasn't calculated, since this layer isn't shown to stay at any of these temperatures, by any of the methods."}, "precursor_on_a_layer_with_one_molecule_missing": {"TiN(100)": {"cell": "1.78 nm², with 230 atoms in the slab and its layer, 2×2 k-points and a cutoff of 510 eV", "not_searched": ["The clean face's reaction Hf(NMe₂)₄ → C₈H₂₃HfN₄* + H*, by C–H scission, with the H going to the face's N wasn't searched here.", "The clean face's reaction Hf(NMe₂)₄ → Hf(NMe₂)₃* + NMe₂* wasn't searched here."], "whole_molecule": {"held_by": "no bond or hydrogen bond, going by distances", "shortest_distances_Å": {"its Hf to an inhibitor's H": 3.29}, "height_of_its_Hf_above_the_undisturbed_layer's_highest_heavy_atom_Å": 3.4, "bader_charge_of_the_bound_molecule_e": 0.01, "binding_energy_eV": {"r²SCAN+rVV10": -0.71, "rev-vdW-DF2": -0.59, "optB88-vdW": -0.87, "spread": "0.28 eV (39%)"}, "vibrations": "estimated", "desorption": {"log10_rate_constant_per_second": {"r²SCAN+rVV10": [12.0, "at once", "at once"], "rev-vdW-DF2": ["at once", "at once", "at once"], "optB88-vdW": [10.0, 11.8, 12.9]}}}, "fastest_reaction_by_r²SCAN+rVV10_at_250_C": {"equation": "Hf(NMe₂)₄ → C₈H₂₃HfN₄* + H*, by C–H scission, on the face's metal atoms", "doubts": ["Its way in between the inhibitors wasn't followed all the way from the gas, and may have a higher point.", "Some of these results are doubtful; see the notes after them."], "sort": "scission of one of its C–H bonds on the face's metal atoms", "lengths_at_its_top_Å": {"C–H, parting": 1.79}, "reaction_energy_eV": {"r²SCAN+rVV10": 1.38, "rev-vdW-DF2": 1.75, "optB88-vdW": 1.28, "spread": "0.47 eV (34%)"}, "vibrations": "estimated", "log10_prefactor_per_second_at_250_C": 9.9, "notes_on_the_results": {"doubts": ["By r²SCAN+rVV10 at 250 °C its H could return within a second, so its rate holds only if that H is carried off."]}}}, "HfO₂": "It wasn't calculated, since this layer isn't shown to stay at any of these temperatures, by any of the methods."}, "comparison": {"about": "These are calculated steps on ideal slabs, and no forecast of whether or where a film grows, even where the methods agree. A rule that we built on such steps called 22 of 50 published cases of selective deposition rightly (44%), where always saying “no selectivity” gets 25. What follows comes from the same states as the rates above. The precursor's uptake is how often an empty site gains it for at least a second. Where the bound molecule stays that long, every collision is assumed to count, less any that a calculated saddle before that state turns back. Otherwise it's the collisions times the chance of its likeliest reaction that leaves its central atom there. It has a range where a product can fall back or carry that atom off, or where the whole molecule, if it ignored its neighbours, would fill most sites but leaves within a second, as the further step that uses that state up takes a second or no time. Where r²SCAN+rVV10 has a by-product leave within that second, its calculated exit is the further step, and gives no range. By our own criterion the inhibitor stays where a lone molecule takes the layer's form within 100 s at 100 Pa, and then can't return to the gas within a second. A form that loses an H to a metal, or an acidic one to a bare metallic nitride's N or a metal's adsorbed O (whose hop to the metal is assumed), stays instead unless it's over 0.2 eV uphill in free energy, with that H adsorbed or gone as H₂ at 0.1 Pa, and always where we lack the H's energy. The layer is then taken to be complete, unless heat removes one of its molecules, or takes one over the top of a scission on a metal (other than a β hydrogen's), within a second, which may only thin it, and the precursor then has no rate. Nor has it where a form that wouldn't last crosses such a top, or loses one of two fragments other than H, sooner than it returns to the gas. Otherwise, where no form stays the surface is taken to be clean, though a few molecules may still break there, and where only another form does, whose layer wasn't calculated, the precursor has no rate. A layer is full by our own cut-off on what a further molecule gains, and a missing molecule's site is as it was before the inhibitor came. Further bonds, cross-links and reactions of a molecule's leftover ligands are left out, and only a few sorts of loss were searched. A form that has given off a by-product is assumed not to return, though on a hydroxylated oxide it might, by taking a neighbouring OH's proton.", "the_inhibitor's_fate": {"TiN(100)": {"note": "These leave out its decomposition, which has no calculated rate.", "r²SCAN+rVV10": ["stays unless it decomposes", "stays unless it decomposes", "stays unless it decomposes"], "rev-vdW-DF2": ["stays unless it decomposes", "stays unless it decomposes", "stays but may not fill its layer"], "optB88-vdW": ["stays unless it decomposes", "stays unless it decomposes", "stays unless it decomposes"]}, "HfO₂": {"r²SCAN+rVV10": ["doesn't stay", "doesn't stay", "doesn't stay"], "rev-vdW-DF2": ["doesn't stay", "doesn't stay", "doesn't stay"], "optB88-vdW": ["doesn't stay", "doesn't stay", "doesn't stay"], "HSE06-D3(BJ)": ["doesn't stay", "doesn't stay", "doesn't stay"], "ωB97M-V": ["doesn't stay", "doesn't stay", "doesn't stay"]}}, "log10_of_the_precursor's_uptake_on_TiN(100)_over_that_on_HfO₂": {"without the inhibitor": {"r²SCAN+rVV10": [0.0, 0.0, 0.0], "rev-vdW-DF2": [0.0, 0.0, 0.1], "optB88-vdW": [0.0, 0.0, 0.0], "spread": [0.0, 0.0, 0.1]}}, "at_250_C": {"the inhibitor": "By r²SCAN+rVV10, on TiN(100) the inhibitor stays unless it decomposes, and on HfO₂ it doesn't stay. On TiN(100) the layer's form lasts only if the H that it loses is carried off. On TiN(100) H₂O removes a better-held molecule of the layer in about 10^-6 s (C₅H₄N* + H₂O → pyridine + OH*, -0.5 eV). What that leaves can differ from the calculated gap. On TiN(100) no rate is given for the layer's loss by heat.", "without the inhibitor": "By r²SCAN+rVV10, on TiN(100) the precursor binds by 3.0 eV and stays, and is assumed to be taken up at every collision, which is an upper limit, as any barrier on its way in is left out. On HfO₂ the precursor is taken up by reacting (O–H* + Hf(NMe₂)₄ → O–Hf(NMe₂)₃* + HNMe₂), at about 10^4 s⁻¹. Its calculated uptake is within tenfold on the two by all 3 methods. It's over 1 s⁻¹ on both by all 3 methods."}}}